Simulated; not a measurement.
{"formula": "CuHg2AlS4", "space_group": "I-4", "property": "point defect", "of": {"defect": "Si on Al's site"}, "method": {"name": "r²SCAN supercell at one k-point, searched from several starting structures in PBEsol, corrected for its size, and set against HSE06's band edges", "program": "VASP 6.6.1, with our DFT code for the band edges and the permittivity, and pydefect 0.10.1 for the correction"}, "notes": ["Only the nearest neighbours are listed, so longer bonds may be left out.", "The remaining notes are on the crystal's structure and ground state.", "r²SCAN puts Cu's and Ag's filled d levels too high, so such a compound's gap is typically 0.6 to 1.1 eV too narrow, and can close."], "caution": "Some of these results are doubtful; see the notes after them.", "values": {"host_band_gap_eV": 1.33, "stable_charges": [1, 0], "transition_levels": [{"charges": "+1/0", "above_valence_band_eV": 1.33, "below_conduction_band_eV": 0.01, "kind": "shallow donor"}], "formation_energy_with_fermi_level_at_valence_band_top_eV": {"+1": -0.72, "0": 0.61}, "formation_energy_with_fermi_level_in_mid_gap_eV": -0.05, "growth_for_these_energies": {"favours_the_defect": "most", "chemical_potentials_from_elements_at_0_K_eV": {"Si": -1.32, "Al": -2.57}, "in_equilibrium_with": ["the phases into which the crystal would decompose, in its place", "elemental Hg", "solid HgS from the Materials Project", "solid CuAlS₂ from the Materials Project", "solid SiS₂ from the Materials Project", "solid Cu₂HgSiS₄ from the Materials Project"]}}, "structure": {"cell": {"a": 5.648, "c": 10.938}, "sites": [["Cu", "2a", 0, 0, 0], ["Hg", "2b", 0, 0, 0.5], ["Hg", "2c", 0, 0.5, 0.25], ["Al", "2d", 0, 0.5, 0.75], ["S", "8g", 0.2057, 0.2531, 0.8745]], "relaxed_in": "r²SCAN", "starting_structure": "a calculated one from the Alexandria database"}, "ground_state": {"method": "r²SCAN", "program": "our DFT code", "energy_above_hull_meV_per_atom": 16, "magnetic_order": "none"}, "notes_on_the_results": {"notes": ["Charges from +1 to −1 were calculated, in a supercell of 48 atoms whose images lie 10.5 Å apart. There, at one mean-value k-point, away from Γ, VASP relaxed eleven defect structures with PBEsol, and then, with r²SCAN, the best at each charge that the defect held. A relaxation stops, often at its first step in the second functional, once it is predicted to gain under 4 meV more in the first or 8 meV in the second, and that gain is counted. One that runs out of steps may have up to 50 meV left. The size correction (after Kumagai and Oba) uses a static permittivity of 14.1 to 19.0 by axis, from our DFT code's perturbation theory with r²SCAN. That functional gives this crystal a direct gap of only 0.50 eV, so the permittivity is a rough one, from a coarse k-mesh that avoids the points of high symmetry.", "Aligned by the mean electrostatic potential, HSE06's valence-band top lies 0.64 eV below r²SCAN's, and its conduction-band bottom 0.18 eV above r²SCAN's, whose gap is 0.51 eV with the supercell's settings. These values leave out spin–orbit coupling, which narrows the ground state's gap by 0.03 eV. Unless it is said below, a deep level stays put while those edges move, so its depth changes by that edge's shift.", "The level (+1/0) is shallow: no deeper state of its electron was found by a search that began in PBEsol, and a hydrogen-like model with a calculated band mass of 0.14 free-electron masses binds it by under 0.01 eV.", "At a charge of +1, it has 4 S at 2.16 Å, where Al had 4 S at 2.27 Å.", "These energies put the crystal 16 meV per atom above its competing phases of other formulas, which is within the functional's error, so it is taken as level with them, which narrows the chemical potentials' range or fixes them.", "At a charge of −1 the extra electrons spread widely from each of the search's usual starting structures that settled in PBEsol, whose conduction band lies too low. So four distorted starting structures were relaxed again at a k-point where that band lies 0.50 eV higher. The lowest structure that kept those electrons localised was relaxed in r²SCAN at the usual k-point, and kept them there too.", "With the Fermi level at the valence-band top, the formation energy is 3.31 eV at a charge of −1. By these runs that charge is never stable, and in a larger cell the defect may not keep it.", "With the Fermi level less than 0.72 eV above the valence-band top its energy is below zero, so it would form until it had pushed the Fermi level back."], "on_the_method": {"known_error": "Twenty donors' levels were 0.15 eV from measured ones on average, but the seven deeper than 0.1 eV were 0.4 off and the worst 1.4; formation energies were 0.5 eV off for Schottky and Frenkel pairs, nearly all in halides, and a like calculation of neutral oxygen vacancies was 0.8 eV off."}}, "run_times": {"this_property": ["Our DFT code, r²SCAN single point (8 atoms, 4×4×4 k-mesh): 11 s on 4 vCPUs (Intel Xeon Platinum 8259CL).", "Our DFT code, HSE06 single point with band energies (8 atoms, 5×5×5 k-mesh, bands at 1 k-point): 36 s on 16 vCPUs (AMD EPYC).", "Our DFT code, r²SCAN single point with band energies (8 atoms, 5×5×5 k-mesh, bands at 4 k-points): 7 s on 4 vCPUs (Intel Xeon).", "Our DFT code, r²SCAN DFPT permittivity and Born charges with their ground state (8 atoms, 4×4×4 k-mesh): 10 min on 4 vCPUs (Intel Xeon Platinum 8259CL).", "Our DFT code, r²SCAN DFPT Γ-point phonons with their ground state (8 atoms, 4×4×4 k-mesh): 30 min on 4 vCPUs (Intel Xeon Platinum 8259CL).", "pydefect, finite-size charge corrections, 11 runs: 2 to 4 s each on 4 vCPUs, summing to 30 s.", "Its runs, timed or not, include those on the perfect crystal, and any on an element, but not those behind its hull of competing phases."]}}